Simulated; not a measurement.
{"formula": "LiZn5F12", "space_group": "Cmmm", "property": "electric field gradients and quadrupole couplings", "method": {"name": "r²SCAN", "program": "dft", "known_error": "In our tests on 74 crystals, none a known magnet or with a U, 83 quadrupole couplings lay typically 10% from the measured ones, but small ones can be far off, and in four salts with nearly degenerate d orbitals Fe's Mössbauer splittings were mostly 1.6 to 3 times too large."}, "notes": ["The gradients are for atoms at rest. Vzz is the tensor's principal value of largest size. A coupling is the size of eQVzz/h, for the isotope's tabulated quadrupole moment Q (Stone, IAEA, INDC(NDS)-0833, 2021). A site's number counts its element's sites in the structure's order.", "The gradients are those of the magnetic state, whose order, uneven filling of the orbitals or slight distortion can give a site a gradient or an asymmetry that the structure's symmetry forbids. Where it makes a site's atoms differ, the largest is given. An NQR line leaves out the hyperfine field of that order, which would split it.", "The remaining notes are on the crystal's structure and ground state.", "Without a U, r²SCAN can turn an insulating oxide or halide with moments into a metal.", "r²SCAN can give a metal moments that are too large, or that the real one lacks, and can choose the wrong order."], "caution": "Some of these results are doubtful; see the notes after them.", "values": {"sites": {"Li": {"Vzz_1e21_V_per_m2": -0.08, "asymmetry": 0.22, "isotope": "7Li", "quadrupole_coupling_size_MHz": 0.081, "highest_NQR_line_MHz": 0.041}, "Zn1": {"Vzz_1e21_V_per_m2": 1.68, "asymmetry": 0.96, "Vzz_axis": "along b", "isotope": "67Zn", "quadrupole_coupling_size_MHz": 4.94, "highest_NQR_line_MHz": 1.32}, "Zn2": {"Vzz_1e21_V_per_m2": 1.73, "asymmetry": 0.7, "Vzz_axis": "along a", "isotope": "67Zn", "quadrupole_coupling_size_MHz": 5.09, "highest_NQR_line_MHz": 1.42}, "Zn3": {"Vzz_1e21_V_per_m2": 3.01, "asymmetry": 0.61, "Vzz_axis": "along a (towards a neighbouring F)", "isotope": "67Zn", "quadrupole_coupling_size_MHz": 8.87, "highest_NQR_line_MHz": 2.5}, "F1": {"Vzz_1e21_V_per_m2": -9.17, "asymmetry": 0.33}, "F2": {"Vzz_1e21_V_per_m2": -8.84, "asymmetry": 0.41}, "F3": {"Vzz_1e21_V_per_m2": -9.03, "asymmetry": 0.44}, "F4": {"Vzz_1e21_V_per_m2": 13.5, "asymmetry": 0.43}}}, "structure": {"cell": {"a": 6.53, "b": 6.624, "c": 9.279}, "sites": [["Li", "2a", 0, 0, 0], ["Zn", "2c", 0.5, 0, 0.5], ["Zn", "4k", 0, 0, 0.3276], ["Zn", "4l", 0, 0.5, 0.1606], ["F", "4h", 0.1938, 0, 0.5], ["F", "4i", 0, 0.3014, 0], ["F", "8n", 0, 0.3036, 0.3338], ["F", "8o", 0.2025, 0, 0.1714]], "relaxed_in": "r²SCAN", "starting_structure": "a guess, made by putting other elements into another crystal's structure, and relaxing or resizing it with learned potentials"}, "ground_state": {"method": "r²SCAN", "program": "dft", "energy_above_hull_meV_per_atom": 0, "magnetic_order": "ferromagnetic", "kind_of_order_is_decided_in_this_method": false}, "notes_on_the_results": {"notes": ["At Li, F1, F2, F3 and F4, a coarser mesh of k-points may change the gradient by up to a quarter, or by 0.04 × 10²¹ V/m² where it is small.", "Where the asymmetry is near 1, Vzz's sign and axis say little.", "The remaining notes are on the crystal's structure and ground state.", "The magnetic order is undecided, since a rougher run with opposed spins, which are slight within the atomic spheres, ended near or below parallel spins and wasn't followed up.", "The ground state's Fermi level lies about 0.2 eV below a gap of about 4.9 eV, with 1 hole between them for every 18 atoms."]}, "run_times": {"this_property": ["r²SCAN single point with electric field gradients, 2 runs (18 atoms, spin-polarised): 30 s (432 k-points) and 83 s (980 k-points) on 16 vCPUs."]}}